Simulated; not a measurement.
{"formula": "YMgO", "space_group": "Cmce", "property": "orbital make-up of the electronic states", "method": {"name": "r²SCAN, with Löwdin's projections of the states", "program": "our DFT code", "known_error": "In our tests on 61 crystals, our DFT code and VASP agreed within 0.05 eV on a centre and 1 point on a share nine times in ten, but another choice of orbitals often changes a share by 10 to 60% of itself, and typically moves a centre by 0.1 eV, or by 0.3 for an early metal's d and 0.7 for a metal's p."}, "notes": ["Our DFT code projects the states on free atoms' orbitals, made orthogonal by Löwdin's method, and our own script averages over energy, so counts and shares are approximate.", "A shell's centre is the mean energy of the middle 80% of its filled states, over all its element's atoms, and its marks are the means around their 10% and 90% points. Its count includes its share of the bonds, so a formally empty shell has one too.", "What a shell has below the lowest energy that is counted, as in the 2s bands of N, O and F, is left out, so its count can be short.", "Energies are from the Fermi level, and states are counted down to −12 eV. A shell may have gaps between its marks, so its centre is a mean and needn't be a level. Weight in a distant band can pull a mark far out, and the centre too.", "Densities of states are of both spins, and are converged to about 5%, except beside narrow peaks and in dips. Those at the Fermi level are averaged over about 0.1 eV, so beside a steep edge they take in its tail.", "The d shell of Y is wide enough to take in part of the neighbours' states, so its weight in the filled states and at the Fermi level can be too high."], "caution": "Some of these results are doubtful; see the notes after them.", "values": {"filled_shells": {"Y 4d": {"electrons_per_atom": 1.6, "centre_eV": -4.11, "lower_mark_eV": -6.4, "upper_mark_eV": -0.6}, "O 2p": {"electrons_per_atom": 4.9, "centre_eV": -5.56, "lower_mark_eV": -6.5, "upper_mark_eV": -4.4}}, "states_at_the_fermi_level_per_eV_per_atom": 0.17, "mean_states_per_eV_per_atom_in_ranges_from_the_fermi_level": {"−1.5 to 0 eV": 0.27, "−0.3 to 0 eV": 0.12, "0 to 0.3 eV": 0.29, "0 to 1.5 eV": 0.33}, "shares_at_the_fermi_level_percent": {"Y 4d": 40, "O 2p": 3, "the rest": 57}, "states_at_the_fermi_level_per_eV_per_atom_of_its_element": {"Y 4d": 0.2, "O 2p": 0.015}}, "structure": {"cell": {"a": 15.836, "b": 5.633, "c": 5.65}, "sites": [["Y", "8d", 0.185, 0, 0], ["Mg", "8f", 0, 0.1838, 0.3257], ["O", "8e", 0.25, 0.2496, 0.25]], "relaxed_in": "r²SCAN", "starting_structure": "a calculated one from the Alexandria database"}, "ground_state": {"method": "r²SCAN", "program": "our DFT code", "energy_above_hull_meV_per_atom": 66, "magnetic_order": "none"}, "notes_on_the_results": {"notes": ["Within 1.5 eV of the Fermi level the density of states, per eV and atom and averaged over about 0.1 eV, is highest (0.46) at +0.75 eV. Within 1.5 eV of the Fermi level it is lowest (0.093) at −0.05 eV.", "The rest of the states lies in shells that aren't named, such as most elements' outer s, or in no orbital, as between the atoms. At the Fermi level it is so large that the named shells are a poor description. Most metals' empty p shells aren't projected on, so their neighbours' counts and shares take in part of that weight.", "The remaining notes are on the crystal's structure and ground state.", "The ground state's bands, in r²SCAN, touch or overlap only slightly, and that functional can close a real gap."]}, "run_times": {"this_property": ["Our DFT code, r²SCAN single point with density of states (12 atoms, 7×7×7 k-mesh, 2,028-point k-mesh for the density of states): 32 s on 16 vCPUs (AMD EPYC)."]}}